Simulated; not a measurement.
{"formula": "Sr2Mg5Ga3", "space_group": "Cmc2_1", "property": "electric field gradients and quadrupole couplings", "method": {"name": "r²SCAN", "program": "dft", "known_error": "In our tests on 74 crystals, 83 quadrupole couplings of various elements lay typically 10% from the measured ones, and within 25% four times in five, though small ones can be far off."}, "notes": ["The gradients are for atoms at rest. Vzz is the tensor's principal value of largest size. A coupling is the size of eQVzz/h, for the isotope's tabulated quadrupole moment Q (Stone, IAEA, INDC(NDS)-0833, 2021). A site's number counts its element's sites in the structure's order."], "caution": "Some of these results are doubtful; see the notes after them.", "values": {"sites": {"Sr1": {"Vzz_1e21_V_per_m2": 2.34, "asymmetry": 0.56, "isotope": "87Sr", "quadrupole_coupling_size_MHz": 17.3, "highest_NQR_line_MHz": 2.81}, "Sr2": {"Vzz_1e21_V_per_m2": 4.78, "asymmetry": 0.63, "isotope": "87Sr", "quadrupole_coupling_size_MHz": 35.2, "highest_NQR_line_MHz": 5.68}, "Mg1": {"Vzz_1e21_V_per_m2": 1.37, "asymmetry": 0.14, "isotope": "25Mg", "quadrupole_coupling_size_MHz": 6.61, "highest_NQR_line_MHz": 1.98}, "Mg2": {"Vzz_1e21_V_per_m2": -0.37, "asymmetry": 0.31, "isotope": "25Mg", "quadrupole_coupling_size_MHz": 1.8, "highest_NQR_line_MHz": 0.529}, "Mg3": {"Vzz_1e21_V_per_m2": 0.63, "asymmetry": 0.35, "isotope": "25Mg", "quadrupole_coupling_size_MHz": 3.04, "highest_NQR_line_MHz": 0.891}, "Mg4": {"Vzz_1e21_V_per_m2": -1.1, "asymmetry": 0.78, "isotope": "25Mg", "quadrupole_coupling_size_MHz": 5.3, "highest_NQR_line_MHz": 1.45}, "Mg5": {"Vzz_1e21_V_per_m2": 0.53, "asymmetry": 0.71, "isotope": "25Mg", "quadrupole_coupling_size_MHz": 2.54, "highest_NQR_line_MHz": 0.704}, "Ga1": {"Vzz_1e21_V_per_m2": 4.76, "asymmetry": 0.92, "Vzz_axis": "towards a neighbouring Mg", "isotope": "69Ga", "quadrupole_coupling_size_MHz": 19.7, "highest_NQR_line_MHz": 11.1}, "Ga2": {"Vzz_1e21_V_per_m2": -2.53, "asymmetry": 0.83, "Vzz_axis": "along a", "isotope": "69Ga", "quadrupole_coupling_size_MHz": 10.5, "highest_NQR_line_MHz": 5.8}, "Ga3": {"Vzz_1e21_V_per_m2": -4.84, "asymmetry": 0.13, "Vzz_axis": "along a", "isotope": "69Ga", "quadrupole_coupling_size_MHz": 20.0, "highest_NQR_line_MHz": 10.0}}}, "structure": {"cell": {"a": 4.666, "b": 27.864, "c": 7.552}, "sites": [["Sr", "4a", 0, 0.0201, 0], ["Sr", "4a", 0, 0.3235, 0.0414], ["Mg", "4a", 0, 0.0973, 0.3585], ["Mg", "4a", 0, 0.2072, 0.846], ["Mg", "4a", 0, 0.2095, 0.2331], ["Mg", "4a", 0, 0.3714, 0.5228], ["Mg", "4a", 0, 0.4424, 0.1694], ["Ga", "4a", 0, 0.1111, 0.7361], ["Ga", "4a", 0, 0.2683, 0.5413], ["Ga", "4a", 0, 0.4526, 0.7866]], "relaxed_in": "r²SCAN", "starting_structure": "a calculated one from the Alexandria database"}, "ground_state": {"method": "r²SCAN", "program": "dft", "energy_above_hull_meV_per_atom": 42, "magnetic_order": "none"}, "notes_on_the_results": {"notes": ["At Ga2, a coarser mesh of k-points changes the gradient by 7%.", "By Löwdin's projections, Ga1's p orbital along the axis of Vzz holds 1.03 electrons, and the two across it 1.11 each on average; Ga2's p orbital along the axis of Vzz holds 1.23 electrons, and the two across it 1.17 each on average; Ga3's p orbital along the axis of Vzz holds 1.11 electrons, and the two across it 1.04 each on average. These counts move charge from anions to cations, so they compare only between sites with like neighbours, and to about 0.03 electron. In our tests an imbalance of under 0.2 electron followed the gradient poorly.", "At Sr1, Sr2, Mg1, Mg2, Mg3, Mg4 and Mg5, a coarser mesh of k-points may change the gradient by up to a quarter, or by 0.04 × 10²¹ V/m² where it is small.", "Where the asymmetry is near 1, Vzz's sign and axis say little."]}, "run_times": {"this_property": ["r²SCAN single point with electric field gradients, 2 runs (20 atoms): 37 s (288 k-points) and 60 s (450 k-points) on 16 vCPUs (AMD EPYC).", "r²SCAN single point (20 atoms, 288 k-points): 55 s on 16 vCPUs (AMD EPYC).", "Together these used 41 vCPU-minutes."]}}